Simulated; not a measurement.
{"formula": "Sr2CuRhO6", "space_group": "I4/m", "property": "relaxed structure and formation energy", "method": {"name": "r²SCAN", "program": "dft", "known_error": "On oxides and halides in our tests, it missed measured formation enthalpies by 0.07 eV per atom and volumes by 1% on average. Its competing phases and elements may have used any of our builds. Put on one zero, their energies agreed within 0.13 meV per atom in nine of ten, but about one magnetic run in fifty ended in another state."}, "notes": ["A learned potential took the relaxation's first steps, and DFT finished it. No distortion of lower symmetry was looked for, except any that an order of spins or orbitals brings, so the crystal may be unstable against one.", "The hull is built from a list of measured and predicted phases of these elements, in the same method. Most of those were relaxed by a learned potential and then loosely by DFT, which in a few left the potential's cell as it was.", "In our tests the cohesive energies of 22 transition metals missed by 0.4 eV per atom on average, and a compound carries its elements' errors in proportion.", "The states at the Fermi level are averaged over about 0.1 eV.", "A label such as O1 counts that element's sites, in the structure's order.", "The formation energy is relative to fcc Sr (ferromagnetic in r²SCAN, unlike the real metal; the moments lower that metal by about 8 meV per Sr atom), fcc Cu, fcc Rh and O₂ molecules.", "Our list of phases has no other structure of this formula, so none was compared.", "Without a U, r²SCAN can turn an insulating oxide or halide with moments into a metal.", "The calculation leaves out spin–orbit coupling, which is strong on Rh, and can change or remove the moments, and with them the order and any gap.", "r²SCAN can give a metal moments that are too large, or that the real one lacks, and can choose the wrong order."], "caution": "Some of these results are doubtful; see the notes after them.", "values": {"formation_energy_eV_per_atom": -1.729, "energy_above_hull_meV_per_atom": 25, "cohesive_energy_eV_per_atom": 4.73, "band_gap_eV": 0.0, "states_at_fermi_level_per_eV_per_atom": 0.21, "unenhanced_sommerfeld_coefficient_mJ_per_K2_per_mol_of_atoms": 0.49, "density_g_per_cm3": 6.07, "volume_Å3_per_atom": 11.96, "magnetic_order": "ferromagnetic", "kind_of_order_is_decided_in_this_method": true, "net_moment_μB_per_formula_unit": 4.0, "dimensions_of_bonding": 3, "is_polar": false, "nearest_neighbours_Å": {"Rh–O": 1.94, "Cu–O": 1.97, "Sr–O": 2.55}, "neighbours": {"Sr": "12 O (4 at 2.55, 4 at 2.72 and 4 at 3.06 Å) [distorted SrO₁₂ cuboctahedron]", "Cu": "6 O (4 at 1.97 and 2 at 2.11 Å) [CuO₆ octahedron]", "Rh": "6 O (4 at 1.94 and 2 at 1.95 Å) [RhO₆ octahedron]", "O1": "1 Rh at 1.95 Å, 1 Cu at 2.11 Å (Rh–O–Cu 180°) and 4 Sr at 2.72 Å", "O2": "1 Rh at 1.94 Å, 1 Cu at 1.97 Å (Rh–O–Cu 158°) and 4 Sr (2 at 2.55 and 2 at 3.06 Å)"}, "shortest_distances_of_other_pairs_Å": {"Sr–Cu": 3.39, "Sr–Rh": 3.39, "Sr–Sr": 3.84, "Cu–Rh": 3.84}, "lowest_mixture_of_other_formulas": [{"formula": "SrRhO3", "space_group": "Cmcm", "share_of_atoms": 0.5, "formation_energy_eV_per_atom": -1.853, "structure_is_by_analogy": true}, {"formula": "SrCu2O4", "space_group": "I4_1/a", "share_of_atoms": 0.35, "formation_energy_eV_per_atom": -1.467, "structure_is_by_analogy": true}, {"formula": "SrO2", "space_group": "C2/c", "share_of_atoms": 0.15, "formation_energy_eV_per_atom": -2.097, "structure_is_from": "OQMD"}], "energy_above_that_mixture_meV_per_atom": 25}, "structure": {"cell": {"a": 5.428, "c": 8.121}, "sites": [["Sr", "4d", 0, 0.5, 0.25], ["Cu", "2a", 0, 0, 0], ["Rh", "2b", 0, 0, 0.5], ["O", "4e", 0, 0, 0.2602], ["O", "8h", 0.2031, 0.3004, 0]], "relaxed_in": "r²SCAN", "before_relaxation": {"source": "a calculated one from the Alexandria database", "space_group": "I4/m", "cell": {"a": 5.304, "c": 8.898}, "sites": [["Sr", "4d", 0, 0.5, 0.25], ["Cu", "2a", 0, 0, 0], ["Rh", "2b", 0, 0, 0.5], ["O", "4e", 0, 0, 0.276], ["O", "8h", 0.1772, 0.3103, 0]]}}, "notes_on_the_results": {"notes": ["Through its 12 O, Sr shares faces with 6 Sr, 4 Cu and 4 Rh, and corners with 12 Sr. Through its 6 O, Cu shares faces with 8 Sr, and corners with 6 Rh. Through its 6 O, Rh shares faces with 8 Sr, and corners with 6 Cu.", "The SrO₂ in the mixture lies 9 meV per atom below a measured form, which is in space group I4/mmm (COD 1010114).", "The Cu and Rh ions lie on a symmetry axis and, by a rough count from the net moment, may have their d level partly filled, and no run started from a Jahn–Teller distortion that alternates from ion to ion. So r²SCAN could have missed a gap that needs such a distortion, or an order of the orbitals or charges.", "Its electrons could fill whole bands, but these overlap the next by at least 0.72 eV."]}, "run_times": {"relaxation_and_ground_state": ["The learned potential PET-MAD, first guess at the structure, which DFT may not use (10 atoms): 12 s on 4 vCPUs (AMD EPYC).", "r²SCAN single point, 8 runs (10 atoms): from 9 s (6×6×6 k-mesh, light settings) to 15 s (256 k-points, spin-polarised, light settings) on 4 vCPUs (AMD EPYC), summing to 1.7 min.", "r²SCAN single point, 13 runs (spin-polarised): from 6 s (20 atoms, 108 k-points, light settings) to 71 s (40 atoms, 216 k-points) on 16 vCPUs (AMD EPYC), summing to 3.6 min.", "r²SCAN relaxation, 7 runs (spin-polarised): from 7 s (10 atoms, 300 k-points, 2 steps) to 2.0 min (40 atoms, 216 k-points, 7 steps) on 16 vCPUs (AMD EPYC), summing to 4.5 min.", "r²SCAN single point with band energies, 6 runs (10 atoms, 864 k-points, spin-polarised): from 12 s (bands at 15 k-points) to 32 s (bands at 934 k-points) on 16 vCPUs (AMD EPYC), summing to 1.8 min.", "Together these used 2.8 vCPU-hours."]}}